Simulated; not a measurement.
{"material": "amorphous SiO₂/largely crystalline HfO₂ with an oxide layer of 75% Al and 25% Ga", "family": "dipole layers between amorphous silica and largely crystalline hafnia", "design": {"dopant": "Ga", "codopant": "Al", "share": 75}, "added_cations_1e14_per_cm2": {"Al": 5.44, "Ga": 1.81}, "method": "Learned potentials made this structure. NEP89 quenched the two films, and PET-MAD relaxed them, and then, with every mass set to 25 u, melted the middle of the stack at 5000 K, held it at 3200 K for 4.5 ps, cooled it to 1400 K in 9 ps and then to 100 K, and relaxed it. r²SCAN at 500 eV (PAW, Γ point, dipole correction) then relaxed it for up to 12 steps, towards 0.12 eV/Å. Atoms tagged 0 stayed where the potentials put them, and those tagged 2 moved as one body. The undoped stacks' and crystalline oxides' values were calculated beforehand in the DFT code, with the same PAW files. A threshold shift is the vacuum step of a blank, which is the same stack with a layer of HfO₂, less this stack's.", "check_against_measurements": "This method missed its check: for six elements, differences between mean shifts were 0.32 V off, where 0.25 was allowed and predicting no change gives 0.44. That supports a large change's direction, and not its size. The other quantities are unchecked. Measured with Al alone, in other stacks: +40 mV for each 10¹⁴/cm² (Suarez-Segovia et al., IEEE Electron Device Letters), and +0.12 V for 0.56 nm of its oxide (Zheng et al., IEEE Transactions on Electron Devices, 2022). No measured shift was compared for Ga.", "limits": "There is no silicon channel, gate metal or fixed charge, and the layer was put at the interface by hand. The potentials have no explicit long-range electrostatics. PET-MAD's energies favour large dipoles more than r²SCAN's do, so it probably exaggerates differences between layers. The slab's free faces can set its gap. The melt's height is fixed by an assumed volume for each oxide, which the added thickness mostly repeats.", "note": "This is one small glass. Its step scatters from glass to glass by 0.6 to 1.2 V, depending on the layer, so only the mean of many is a prediction. A state's shares are as the DFT code divides it among the atoms, and another division would give other shares.", "zero_of_the_shifts": "The blank only adds HfO₂ to HfO₂, which should shift nothing, yet its vacuum step lies 0.26 ± 0.05 V from that of the stack with no layer, for an unknown cause. So the zero of these shifts is unsure by about that much, and those from the blank were mostly more negative than the measured ones.", "threshold_shift_of_all_cells_V": {"mean": 0.193, "standard_error": 0.076, "cells": 128, "mean_from_the_stack_with_no_layer": 0.458}, "r2SCAN": {"vacuum_step_hafnia_less_silica_eV": -1.098, "slab_gap_eV": 3.425, "highest_filled_state_shares": {"Si": 0.0, "O": 0.94, "Hf": 0.06, "Al": 0.0, "Ga": 0.0}, "lowest_empty_state_shares": {"Si": 0.0, "O": 0.45, "Hf": 0.55, "Al": 0.0, "Ga": 0.0}, "threshold_shift_V": -0.062, "largest_force_left_eV_per_angstrom": 0.108, "dopants": {"Al": {"effective_coordination_number": 4.15, "oxygen_bond_angstrom": 1.784, "share_of_its_oxygens_on_Si": 0.4, "share_of_its_oxygens_on_Hf": 0.75}, "Ga": {"effective_coordination_number": 3.83, "oxygen_bond_angstrom": 1.829, "share_of_its_oxygens_on_Si": 0.62, "share_of_its_oxygens_on_Hf": 0.62}}, "Si_O_Si_bridges": 40, "oxygens_on_one_Si": 16, "O_O_bonds": 0}, "structure_from_the_learned_potentials": {"cell_angstrom": [10.5, 10.5, 29.0], "elements": "Si Si O O Si O Si O Si Si O O O O O O Si O O Si O O Si O O O O O Si O O O O Si O O Si Si O O Si O Si Si O O Si Si O O O O O O Si O O O O O O O Si O O Si O Si Si O O Si O O O O O O Hf O Hf O O O Hf O O O O O O O Hf O O Hf O O O Hf O Hf Hf Hf Hf O Hf O Hf Hf O Hf O O O O O Hf O O Hf Hf O O Hf Hf O O O O O O O O O Hf Hf O O O Hf O Hf Hf Al Al O O Al O Al O O O O O Al O Al Ga O Ga O O", "tags": "01010000111000011101111001001111111001100001110001010110001110011110111022211112211121111122122211112122122121122121211221212111121112221121111211111111111111111111", "positions_angstrom": [[4.026, 0.804, 6.224], [8.783, 4.679, 10.192], [7.85, 9.579, 5.378], [8.531, 4.244, 11.716], [6.425, 9.243, 6.136], [7.815, 1.216, 8.592], [9.622, 6.257, 6.053], [5.628, 2.714, 8.871], [5.095, 7.542, 11.052], [2.654, 1.616, 11.428], [1.91, 5.832, 11.795], [0.784, 2.546, 5.533], [5.471, 4.987, 5.584], [0.204, 5.222, 5.353], [9.85, 6.064, 7.672], [6.089, 7.677, 9.783], [7.12, 2.391, 9.427], [1.79, 9.737, 9.378], [6.724, 6.075, 7.645], [6.735, 6.306, 9.225], [10.343, 4.594, 9.87], [3.47, 4.392, 10.18], [0.412, 8.604, 15.223], [9.876, 7.841, 5.706], [8.093, 5.905, 5.544], [4.958, 8.893, 11.967], [2.8, 4.302, 5.472], [1.184, 4.244, 7.546], [6.055, 7.244, 15.661], [6.488, 0.624, 14.025], [1.677, 6.174, 9.148], [2.385, 1.705, 9.77], [8.601, 2.146, 13.258], [4.725, 4.081, 9.162], [5.83, 5.082, 9.775], [3.598, 0.368, 7.757], [8.024, 10.09, 8.501], [2.665, 5.839, 10.388], [8.197, 6.158, 9.905], [4.524, 2.376, 6.068], [1.084, 0.961, 5.836], [5.212, 10.276, 5.752], [9.383, 9.387, 5.948], [9.239, 9.666, 11.166], [4.613, 1.825, 15.167], [4.241, 1.544, 11.801], [1.238, 4.073, 5.934], [2.177, 0.593, 8.546], [4.113, 4.438, 7.725], [4.192, 9.999, 14.302], [6.049, 7.687, 5.737], [3.679, 7.104, 10.433], [2.629, 0.649, 5.356], [8.173, 9.439, 9.978], [7.632, 3.028, 12.288], [6.734, 9.429, 7.738], [9.28, 9.691, 7.553], [1.032, 0.646, 7.424], [8.075, 3.658, 9.161], [1.999, 2.74, 12.381], [0.093, 8.663, 11.22], [10.432, 10.447, 5.255], [4.257, 4.004, 6.168], [7.081, 2.132, 11.049], [5.713, 6.438, 12.057], [1.023, 9.949, 10.775], [10.184, 0.442, 10.691], [0.467, 5.274, 8.566], [4.624, 8.619, 13.546], [8.595, 9.759, 12.619], [2.035, 0.125, 11.839], [6.55, 6.152, 6.051], [5.372, 9.713, 22.933], [7.838, 8.294, 21.591], [2.823, 9.837, 23.047], [1.251, 9.976, 19.475], [1.226, 4.552, 17.204], [0.045, 1.191, 20.962], [0.546, 5.666, 15.655], [10.346, 9.864, 23.09], [9.674, 1.29, 22.737], [1.94, 5.204, 14.36], [0.076, 8.172, 20.995], [5.08, 8.054, 16.707], [9.441, 4.628, 22.604], [1.478, 1.268, 17.274], [6.009, 8.21, 14.345], [4.046, 6.287, 18.826], [9.451, 2.641, 18.559], [0.111, 4.577, 20.967], [2.934, 6.494, 22.974], [7.862, 4.442, 21.42], [5.472, 1.331, 19.056], [0.438, 2.953, 22.883], [8.307, 6.32, 23.064], [6.594, 9.898, 21.364], [7.489, 7.291, 16.451], [3.509, 7.479, 13.666], [5.27, 4.873, 20.98], [5.557, 3.624, 15.581], [5.402, 1.238, 21.128], [0.494, 8.25, 18.641], [4.077, 8.176, 22.485], [1.767, 2.949, 21.358], [5.43, 0.112, 16.074], [2.59, 8.203, 21.071], [1.479, 9.9, 21.44], [9.339, 9.038, 15.27], [4.129, 0.99, 22.737], [0.167, 1.021, 18.781], [6.806, 6.282, 19.47], [9.499, 7.969, 22.642], [0.247, 6.38, 22.946], [5.086, 8.463, 20.644], [2.668, 4.742, 21.13], [4.512, 10.407, 17.863], [5.655, 1.68, 23.745], [5.128, 4.692, 18.935], [9.773, 4.562, 14.809], [8.525, 2.9, 23.446], [6.803, 6.268, 21.547], [0.075, 4.524, 18.931], [7.913, 0.81, 22.016], [0.461, 7.593, 16.551], [4.197, 4.877, 22.639], [4.215, 8.214, 18.587], [6.805, 10.402, 19.437], [1.3, 9.915, 15.11], [0.875, 6.349, 19.315], [3.353, 2.954, 22.808], [1.393, 2.934, 19.254], [6.62, 3.033, 19.383], [4.081, 4.142, 16.791], [5.426, 6.706, 22.921], [2.607, 1.085, 21.216], [1.561, 6.404, 21.376], [7.733, 3.233, 17.743], [2.408, 8.327, 18.069], [5.885, 4.233, 23.425], [6.106, 1.906, 17.143], [2.574, 3.022, 17.433], [3.977, 2.866, 18.952], [8.346, 0.179, 14.325], [6.714, 2.747, 22.506], [2.486, 3.565, 13.839], [1.065, 1.091, 15.55], [1.984, 2.576, 15.23], [6.524, 3.684, 13.265], [2.058, 6.643, 13.283], [9.791, 10.025, 17.809], [7.811, 6.407, 18.03], [7.363, 10.108, 16.244], [9.848, 1.457, 15.257], [0.696, 7.404, 14.144], [5.79, 5.746, 15.027], [6.482, 4.817, 17.382], [8.528, 8.948, 16.972], [4.182, 4.018, 13.907], [9.097, 3.0, 14.738], [5.398, 5.191, 13.219], [8.934, 7.783, 18.322], [4.811, 1.108, 13.423], [7.651, 3.142, 15.7], [8.978, 5.055, 17.843]]}, "structure_after_r2SCAN": {"cell_angstrom": [10.5, 10.5, 29.0], "elements": "Si Si O O Si O Si O Si Si O O O O O O Si O O Si O O Si O O O O O Si O O O O Si O O Si Si O O Si O Si Si O O Si Si O O O O O O Si O O O O O O O Si O O Si O Si Si O O Si O O O O O O Hf O Hf O O O Hf O O O O O O O Hf O O Hf O O O Hf O Hf Hf Hf Hf O Hf O Hf Hf O Hf O O O O O Hf O O Hf Hf O O Hf Hf O O O O O O O O O Hf Hf O O O Hf O Hf Hf Al Al O O Al O Al O O O O O Al O Al Ga O Ga O O", "tags": "01010000111000011101111001001111111001100001110001010110001110011110111022211112211121111122122211112122122121122121211221212111121112221121111211111111111111111111", "positions_angstrom": [[4.026, 0.804, 6.224], [8.765, 4.641, 10.22], [7.85, 9.579, 5.378], [8.504, 4.128, 11.728], [6.425, 9.243, 6.136], [7.815, 1.216, 8.592], [9.622, 6.257, 6.053], [5.628, 2.714, 8.871], [5.046, 7.443, 11.139], [2.596, 1.528, 11.403], [1.817, 5.661, 11.77], [0.784, 2.546, 5.533], [5.471, 4.987, 5.584], [0.204, 5.222, 5.353], [9.85, 6.064, 7.672], [6.051, 7.636, 9.876], [7.109, 2.372, 9.42], [1.791, 9.706, 9.332], [6.724, 6.075, 7.645], [6.713, 6.294, 9.243], [10.321, 4.582, 9.86], [3.454, 4.325, 10.181], [0.04, 8.286, 15.204], [9.876, 7.841, 5.706], [8.093, 5.905, 5.544], [4.831, 8.748, 12.107], [2.8, 4.302, 5.472], [1.184, 4.244, 7.546], [5.646, 6.907, 15.772], [6.292, 0.283, 13.94], [1.681, 6.155, 9.152], [2.327, 1.689, 9.765], [8.403, 1.993, 13.309], [4.714, 4.059, 9.159], [5.796, 5.074, 9.78], [3.598, 0.368, 7.757], [8.024, 10.09, 8.501], [2.629, 5.757, 10.404], [8.163, 6.12, 9.95], [4.524, 2.376, 6.068], [1.084, 0.961, 5.836], [5.212, 10.276, 5.752], [9.383, 9.387, 5.948], [9.241, 9.596, 11.154], [4.496, 1.691, 15.023], [4.19, 1.503, 11.73], [1.238, 4.073, 5.934], [2.177, 0.593, 8.546], [4.113, 4.438, 7.725], [3.833, 9.938, 14.237], [6.049, 7.687, 5.737], [3.637, 7.015, 10.501], [2.629, 0.649, 5.356], [8.167, 9.415, 9.964], [7.563, 2.916, 12.267], [6.734, 9.429, 7.738], [9.28, 9.691, 7.553], [1.032, 0.646, 7.424], [8.05, 3.649, 9.17], [1.876, 2.575, 12.383], [0.083, 8.578, 11.168], [10.432, 10.447, 5.255], [4.257, 4.004, 6.168], [7.075, 2.025, 11.01], [5.639, 6.338, 12.154], [1.02, 9.86, 10.735], [10.192, 0.373, 10.706], [0.467, 5.274, 8.566], [4.267, 8.495, 13.626], [8.595, 9.644, 12.607], [2.054, 0.005, 11.794], [6.55, 6.152, 6.051], [4.853, 9.32, 22.974], [7.318, 7.901, 21.632], [2.303, 9.443, 23.088], [0.793, 9.605, 19.516], [0.808, 4.227, 17.231], [-0.472, 0.814, 20.987], [0.285, 5.392, 15.662], [9.826, 9.471, 23.131], [9.154, 0.897, 22.778], [1.646, 4.915, 14.343], [-0.432, 7.774, 21.046], [4.566, 7.146, 16.922], [8.921, 4.234, 22.645], [1.14, 0.927, 17.29], [5.488, 8.132, 14.695], [3.426, 5.82, 19.077], [9.038, 2.257, 18.514], [-0.406, 4.19, 20.993], [2.414, 6.101, 23.015], [7.342, 4.049, 21.461], [5.013, 0.922, 19.056], [-0.082, 2.56, 22.924], [7.787, 5.926, 23.106], [6.074, 9.505, 21.405], [7.082, 7.054, 16.535], [3.178, 7.336, 13.677], [4.781, 4.446, 21.028], [5.226, 3.493, 15.619], [4.882, 0.844, 21.169], [0.076, 7.891, 18.662], [3.558, 7.783, 22.526], [1.247, 2.556, 21.399], [5.194, -0.035, 15.998], [2.07, 7.81, 21.112], [0.959, 9.506, 21.481], [8.961, 8.688, 15.223], [3.609, 0.597, 22.778], [-0.223, 0.664, 18.773], [6.268, 5.985, 19.509], [8.98, 7.576, 22.683], [-0.273, 5.986, 22.987], [4.574, 8.082, 20.694], [2.148, 4.348, 21.171], [4.24, 9.98, 17.705], [5.135, 1.287, 23.786], [4.656, 4.328, 18.978], [9.416, 4.329, 14.958], [8.005, 2.506, 23.487], [6.284, 5.875, 21.588], [-0.357, 4.165, 18.96], [7.393, 0.416, 22.057], [0.052, 7.28, 16.543], [3.677, 4.484, 22.68], [3.762, 7.696, 18.66], [6.335, 10.026, 19.49], [0.912, 9.611, 15.094], [0.409, 5.985, 19.348], [2.834, 2.561, 22.849], [0.949, 2.56, 19.281], [6.148, 2.647, 19.435], [3.677, 3.838, 16.821], [4.906, 6.313, 22.962], [2.088, 0.692, 21.257], [1.041, 6.01, 21.417], [7.294, 2.903, 17.835], [1.988, 7.948, 18.086], [5.366, 3.839, 23.466], [5.702, 1.6, 17.2], [2.164, 2.708, 17.462], [3.531, 2.481, 18.961], [8.144, -0.065, 14.335], [6.195, 2.354, 22.547], [2.298, 3.304, 13.893], [0.777, 0.787, 15.559], [1.75, 2.256, 15.248], [6.354, 3.515, 13.142], [1.8, 6.387, 13.297], [9.454, 9.671, 17.758], [7.354, 6.122, 18.118], [7.098, 9.9, 16.256], [9.562, 1.215, 15.328], [0.404, 7.101, 14.139], [5.614, 5.498, 14.954], [6.047, 4.511, 17.431], [8.154, 8.625, 16.964], [3.954, 3.903, 13.906], [8.764, 2.756, 14.864], [5.228, 4.964, 13.137], [8.522, 7.471, 18.367], [4.693, 0.92, 13.321], [7.288, 2.838, 15.771], [8.465, 4.717, 18.07]]}, "run_times": ["melt and quench of 2 cells with the learned potential PET-MAD, 64 runs (164 atoms): 2,020 to 6,448 s each on 4 vCPUs (AMD EPYC, Intel Xeon).", "r²SCAN relaxation, 128 runs (164 atoms): 102 to 666 s each on 16 vCPUs (AMD EPYC, Intel Xeon).", "HSE06 single point, 4 runs (164 atoms): 408 to 1,128 s each on 16 vCPUs (AMD EPYC, Intel Xeon)."]}